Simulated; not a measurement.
{"formula": "MgRu2O6", "space_group": "P4_2/mnm", "property": "electric field gradients and quadrupole couplings", "method": {"name": "r²SCAN", "program": "dft", "known_error": "In our tests on 74 crystals, none a known magnet or with a U, 83 quadrupole couplings lay typically 10% from the measured ones, but small ones can be far off, and in four salts with nearly degenerate d orbitals Fe's Mössbauer splittings were mostly 1.6 to 3 times too large."}, "notes": ["The gradients are for atoms at rest. Vzz is the tensor's principal value of largest size. A coupling is the size of eQVzz/h, for the isotope's tabulated quadrupole moment Q (Stone, IAEA, INDC(NDS)-0833, 2021). A site's number counts its element's sites in the structure's order.", "The gradients are those of the magnetic state, whose order, uneven filling of the orbitals or slight distortion can give a site a gradient or an asymmetry that the structure's symmetry forbids. Where it makes a site's atoms differ, the largest is given. An NQR line leaves out the hyperfine field of that order, which would split it.", "The remaining notes are on the crystal's structure and ground state.", "r²SCAN can choose the wrong magnetic order, or give one to a crystal that really has none."], "caution": "Some of these results are doubtful; see the notes after them.", "values": {"sites": {"Mg": {"Vzz_1e21_V_per_m2": -0.185, "asymmetry": 0.97, "Vzz_axis": "along c", "isotope": "25Mg", "quadrupole_coupling_size_MHz": 0.891, "highest_NQR_line_MHz": 0.237}, "Ru": {"Vzz_1e21_V_per_m2": -2.84, "asymmetry": 0.55, "isotope": "101Ru", "quadrupole_coupling_size_MHz": 31.6, "highest_NQR_line_MHz": 9.0}, "O1": {"Vzz_1e21_V_per_m2": -5.6, "asymmetry": 0.59, "isotope": "17O", "quadrupole_coupling_size_MHz": 3.47, "highest_NQR_line_MHz": 0.982}, "O2": {"Vzz_1e21_V_per_m2": 7.66, "asymmetry": 0.63, "isotope": "17O", "quadrupole_coupling_size_MHz": 4.74, "highest_NQR_line_MHz": 1.33}}}, "structure": {"cell": {"a": 4.603, "c": 9.025}, "sites": [["Mg", "2a", 0, 0, 0], ["Ru", "4e", 0, 0, 0.3291], ["O", "4f", 0.3176, 0.3176, 0], ["O", "8j", 0.2986, 0.2986, 0.3253]], "relaxed_in": "r²SCAN", "starting_structure": "a calculated one from the Open Quantum Materials Database"}, "ground_state": {"method": "r²SCAN", "program": "dft", "energy_above_hull_meV_per_atom": 0, "magnetic_order": "antiferromagnetic"}, "notes_on_the_results": {"notes": ["Where the asymmetry is near 1, Vzz's sign and axis say little.", "The remaining notes are on the crystal's structure and ground state.", "Without a U, the gap in r²SCAN of a compound with moments on an open d shell can be several times too narrow.", "The ground state leaves out spin–orbit coupling, which is strong on Ru, and can change or remove the moments, and with them the order and any gap."]}, "run_times": {"this_property": ["r²SCAN single point with electric field gradients (18 atoms, 192 k-points, spin-polarised): 86 s on 4 vCPUs (Intel Xeon)."]}}